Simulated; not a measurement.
{"property": "hyperfine couplings of a paramagnetic defect, as ESR and ENDOR would see them", "host": "α-Al₂O₃", "formula": "Al2O3", "defect": "Hf on a site of Al next to an interstitial H", "symbol": "Hf_Al–H_i", "charge": -1, "spin_S": "1/2", "method": "Every coupling is calculated by DFT, and not measured, in the plane-wave PAW program VASP 6.6.1 (a patched build), with the tensors as in Szász, Hornos, Marsman and Gali (Phys. Rev. B 88, 075202). Each is under its method's name: the screened hybrid HSE06; DD-PBE0, an unscreened hybrid with a share of 1/ε∞ = 0.322 of exact exchange (with ε∞ from r²SCAN in our DFT code); the meta-GGA r²SCAN; or the GGA PBEsol. With less exact exchange a trapped carrier tends to spread further. The cell has 190 sites, on r²SCAN's lattice from our DFT code, with the Γ point alone, a cutoff of 400 eV and the PAW files Al_GW, H, Hf_sv and O. The starting structure and the spin came from an earlier search over sites, shapes and spins, in r²SCAN and HSE06 in our DFT code. HSE06 relaxed it at that spin, aiming at forces under 0.05 eV/Å. Each method was then made self-consistent at that one structure and spin, from HSE06's orbitals. The contact term includes VASP's perturbative term for the core's polarisation at O, which VASP finds with a GGA's potential in every method. It leaves out the frozen core's polarisation at Al and Hf. No quadrupole coupling is given for Hf, as the field gradient there depends too much on the PAW file or on spin–orbit coupling. The calculation is scalar-relativistic, with no spin–orbit coupling, and so has no g shift and no orbital term. It has no vibrations either. Nuclear spins, moments and abundances are from EasySpin's table, after Stone (IAEA INDC(NDS)-0658 and 0650).", "lab_check": "Couplings of a host's own d metal, or of a guest like it, with spin in its d shell are hardly checked, and may be as poor as those of other transition metals. For transition-metal guests' own nuclei, the method missed its check against 28 measured couplings: HSE06's median error in a coupling's size was 39%, with 8 within 30%. DD-PBE0's was 39%, r²SCAN's 51% and PBEsol's 48%. Even the 16 d³ and d⁵ ions of V to Fe, which have little orbital moment, were all too small in size in HSE06, by 30 to 57%. The 5 d⁷ and d⁸ ions of Co, Ni and Cu, whose orbital term is left out, were all too large, by 15 to 216%. For nuclei other than transition-metal guests' own, the method passed its check against 73 measured couplings of 45 centres: HSE06's median error in a coupling's size was 7%, with 65 within 30%. DD-PBE0's was 7%, r²SCAN's 10% and PBEsol's 19%. HSE06's median error in 16 measured quadrupole couplings' sizes was 8%, and 58 of 71 centres had the point group of their source's model. Signs weren't checked, and many of the measured values were read from abstracts or from others' tables. Another 8 measured centres have no finished calculation.", "known_error": "In tests in HSE06 on a few centres, the largest coupling of the atom with the most spin changed by up to 7% in a cell twice as large (5 centres, in SiC, AlN, Si₃N₄ and HfO₂), by up to 3% with a higher cutoff and finer grids (9 centres), and by under 1% when relaxed further (10). In the first two of those tests, weaker couplings changed by up to 11% and 6%. All of those were at the Γ point. For five more centres in smaller cells of InGaZnO₄, In₂O₃ and ZnO, three of them at a mean-value point, the higher cutoff and finer grids changed none by over 4%. In narrower gaps the spin reaches further, and the errors are larger: for Se⁺ in Si, in PBEsol, 512 sites on a mesh changed the nearest Si's coupling by about 20%, and a weaker one by over a factor of two. Each PAW file was tested on a few small radicals or free ions, against all-electron X2C in PySCF in the same functional, with the coupling's operator by our own code. Each isotope below has VASP's error in a for the worst test with s-like spin, and for the worst with pure p or d spin, whose a comes from polarisation alone, where there was such a test. Those errors are percentages of the all-electron HSE06 value, and a positive one lies on the side away from zero. With p or d spin, much of r²SCAN's and PBEsol's difference from HSE06 in a is this error in the core's treatment, so b and the atoms' spins compare the functionals more fairly. The field gradients weren't tested in that way. Quadrupole couplings of B, Zn, Ga, Ge and In may be somewhat off. Searching 61 defects again, with three times the random moves, found a lower state at 7 of their 183 stable charges (4%).", "definitions": "Couplings are for H = S·A·I, with the state's whole spin S, and include the sign of the isotope's magnetic moment. The isotropic part a is the contact term. The axial part b is half of the dipolar principal value of largest size, so an axial tensor has a + 2b along its axis and a − b across it. At g = 2, 28.0 MHz splits a line by 1 mT. Vzz is the electric field gradient's principal value of largest size, and η is |Vxx − Vyy|/|Vzz|. In the methods other than HSE06, b and Vzz are from the principal values whose axes lie nearest to HSE06's. An atom's spin is the net spin, in electrons, of all the space that is nearer to it than to any other atom, so a vacancy's is shared among its neighbours. The parts by angular momentum are those within its PAW sphere, which misses much of a diffuse orbital and can take in some of a neighbour's. Places are in Å from the defect's middle. They and the axes are in the Cartesian frame of the primitive cell below. A small v is a vacancy.", "notes": ["Spin lies in the d shell of Hf. Except in high-spin d⁵ and octahedral d³, the missing orbital term can change its couplings by up to a factor of three, or even their sign.", "The quadrupole coupling of Al may be somewhat too small, through its PAW file."], "structure_in_HSE06": {"in_words": "One Hf lies on a 6-fold site of Al, with 1 H at 1.76 Å and 6 O at 2.07 to 2.21 Å. One H lies between the sites, with 1 Al at 1.69 Å and 1 Hf at 1.76 Å. Those two atoms are 1.76 Å apart.", "atoms_as_element_x_y_z_spin": ["Hf -0.01 0.01 -0.88 0.58", "H 0.01 -0.01 0.88 0.07", "Al 0.00 0.03 2.56 0.00", "O -0.86 1.77 -0.19 0.04", "O -1.13 -1.60 -0.24 0.06", "O 0.82 -1.57 2.00 0.01", "O 1.97 -0.07 -0.24 0.06", "O -1.79 0.14 1.99 0.00", "O 0.99 1.52 1.99 0.00", "O 0.80 -1.27 -2.46 0.02", "O -1.53 -0.02 -2.47 0.03", "O 0.75 1.36 -2.46 0.02"]}, "spin_on_all_atoms_by_element": {"HSE06": {"Al": 0.06, "H": 0.07, "Hf": 0.58, "O": 0.29}, "DD-PBE0": {"Al": 0.05, "H": 0.07, "Hf": 0.59, "O": 0.28}, "r²SCAN": {"Al": 0.06, "H": 0.07, "Hf": 0.57, "O": 0.3}, "PBEsol": {"Al": 0.13, "H": 0.06, "Hf": 0.47, "O": 0.35}}, "isotopes": {"¹⁷⁷Hf": {"I": "7/2", "γ/2π_MHz/T": 1.728, "Q_barn": 3.37, "natural_abundance_percent": 18.6, "tests_on_radicals": {"with pure d spin": "none", "with s-like spin": {"all_electron_a_in_HSE06_MHz": 511, "VASP's_error_percent": {"HSE06": 10, "r²SCAN": 10, "PBEsol": 12}}, "VASP's_error_in_b_in_HSE06_percent": -7}}, "¹H": {"I": "1/2", "γ/2π_MHz/T": 42.577, "natural_abundance_percent": 99.9885, "tests_on_radicals": {"with s-like spin": {"all_electron_a_in_HSE06_MHz": 1440, "VASP's_error_percent": {"HSE06": 0, "r²SCAN": 1, "PBEsol": 0}}}}, "¹⁷O": {"I": "5/2", "γ/2π_MHz/T": -5.774, "Q_barn": -0.0256, "natural_abundance_percent": 0.038, "tests_on_radicals": {"with s-like spin": {"all_electron_a_in_HSE06_MHz": -275, "VASP's_error_percent": {"HSE06": 3, "r²SCAN": 15, "PBEsol": 6}}, "with pure p spin": {"all_electron_a_in_HSE06_MHz": -58.8, "VASP's_error_percent": {"HSE06": 5, "r²SCAN": 69, "PBEsol": 19}}, "VASP's_error_in_b_in_HSE06_percent": 2}}, "²⁷Al": {"I": "5/2", "γ/2π_MHz/T": 11.103, "Q_barn": 0.1466, "natural_abundance_percent": 100.0, "tests_on_radicals": {"with s-like spin": {"all_electron_a_in_HSE06_MHz": 640, "VASP's_error_percent": {"HSE06": -1, "r²SCAN": -5, "PBEsol": 0}}, "with pure p spin": {"all_electron_a_in_HSE06_MHz": -118, "VASP's_error_percent": {"HSE06": 4, "r²SCAN": 11, "PBEsol": -4}}, "VASP's_error_in_b_in_HSE06_percent": 0}}}, "about_the_shells": "No symmetry was imposed on the runs. The approximate point group has those of the crystal's operations that keep the nearby atoms within 0.07 Å (0.2 Å in a flexible network, if its bonds match), and the main spins and their couplings within 15%, in HSE06 or on a mesh if one was run. Spins and tensors are averaged over it, since the supercell and its k-point often have less symmetry than the defect. Where they split like nuclei by more than that, the group found is too low. A shell is the nuclei of one element that lie about as far from the defect's middle and whose principal values match within about 5% of the largest, by symmetry or by chance. Its values are their mean, and its place, neighbours and axis are those of one of them. Only the defect's own atoms, those with the most spin and the most strongly coupled are given, and none that lies nearly as close to the defect's image in the next cell. The values are for one frozen structure, whose spin can be gathered on fewer atoms than ESR finds. A real centre that hops or tunnels between like distortions shows their average, and one on another of the host's sites may differ.", "approximate_point_group": "C1", "shells": [{"nucleus": "¹⁷⁷Hf", "count": 1, "role": "the defect's own and the one with the most spin in HSE06", "place_Å": "-0.01 0.01 -0.88", "neighbours": "1 H at 1.76 Å and 6 O at 2.07 to 2.21 Å", "spin_on_each_atom": {"HSE06": 0.584, "DD-PBE0": 0.593, "r²SCAN": 0.574, "PBEsol": 0.465}, "spin_in_its_sphere_in_HSE06": {"s": 0.003, "p": 0.006, "d": 0.592}, "isotropic_a_MHz": {"HSE06": -90.3, "DD-PBE0": -101, "r²SCAN": -80.9}, "axial_b_MHz": {"HSE06": 17.4, "DD-PBE0": 17.4, "r²SCAN": 15.4, "PBEsol": 15.1}, "principal_values_in_HSE06_MHz": [-118, -97.3, -55.4], "axis_of_b_in_HSE06": "-0.40 0.83 -0.40"}, {"nucleus": "¹H", "count": 1, "role": "the defect's own", "place_Å": "0.01 -0.01 0.88", "from_the_nearest_atom_with_the_most_spin_Å": 1.76, "neighbours": "1 Al at 1.69 Å and 1 Hf at 1.76 Å", "spin_on_each_atom": {"HSE06": 0.068, "DD-PBE0": 0.067, "r²SCAN": 0.066, "PBEsol": 0.058}, "spin_in_its_sphere_in_HSE06": {"s": -0.005, "p": 0.002}, "isotropic_a_MHz": {"HSE06": -21.2, "DD-PBE0": -21.4, "r²SCAN": -18.1, "PBEsol": -14.6}, "axial_b_MHz": {"HSE06": 6.92, "DD-PBE0": 7.0, "r²SCAN": 6.9, "PBEsol": 5.27}, "principal_values_in_HSE06_MHz": [-33.4, -22.8, -7.36], "axis_of_b_in_HSE06": "-0.20 0.35 0.92"}, {"nucleus": "¹⁷O", "count": 1, "place_Å": "1.68 -2.62 -0.23", "from_the_nearest_atom_with_the_most_spin_Å": 3.2, "neighbours": "4 Al at 1.84 to 1.98 Å", "spin_on_each_atom": {"HSE06": 0.033, "DD-PBE0": 0.032, "r²SCAN": 0.036, "PBEsol": 0.037}, "spin_in_its_sphere_in_HSE06": {"s": 0.003, "p": 0.007}, "isotropic_a_MHz": {"HSE06": -25.0, "DD-PBE0": -22.9, "r²SCAN": -32.6, "PBEsol": -50.0}, "core's_part_of_a_in_HSE06_MHz": 0.92, "axial_b_MHz": {"HSE06": -1.98, "DD-PBE0": -2.0, "r²SCAN": -2.31, "PBEsol": -1.71}, "principal_values_in_HSE06_MHz": [-29.0, -23.1, -22.9], "axis_of_b_in_HSE06": "0.78 -0.60 0.16", "quadrupole_coupling_eQVzz/h_MHz": {"HSE06": 2.44, "DD-PBE0": 2.45, "r²SCAN": 2.34, "PBEsol": 2.26}, "η_in_HSE06": 0.36}, {"nucleus": "²⁷Al", "count": 1, "place_Å": "2.40 1.41 -3.26", "from_the_nearest_atom_with_the_most_spin_Å": 3.66, "neighbours": "6 O at 1.83 to 1.98 Å", "spin_on_each_atom": {"HSE06": 0.004, "DD-PBE0": 0.003, "r²SCAN": 0.004, "PBEsol": 0.007}, "spin_in_its_sphere_in_HSE06": {"s": 0.002, "p": 0.001}, "isotropic_a_MHz": {"HSE06": 20.6, "DD-PBE0": 18.5, "r²SCAN": 25.1, "PBEsol": 46.2}, "axial_b_MHz": {"HSE06": 0.84, "DD-PBE0": 0.83, "r²SCAN": 0.87, "PBEsol": 0.72}, "principal_values_in_HSE06_MHz": [22.3, 19.9, 19.7], "axis_of_b_in_HSE06": "0.81 0.14 -0.56", "quadrupole_coupling_eQVzz/h_MHz": {"HSE06": -3.19, "DD-PBE0": -3.22, "r²SCAN": -3.07, "PBEsol": -2.86}, "η_in_HSE06": 0.83}, {"nucleus": "²⁷Al", "count": 1, "place_Å": "-2.44 -1.39 -1.58", "from_the_nearest_atom_with_the_most_spin_Å": 2.89, "neighbours": "6 O at 1.83 to 2.00 Å", "spin_on_each_atom": {"HSE06": 0.006, "DD-PBE0": 0.006, "r²SCAN": 0.006, "PBEsol": 0.009}, "spin_in_its_sphere_in_HSE06": {"s": 0.002, "d": 0.002}, "isotropic_a_MHz": {"HSE06": 17.5, "DD-PBE0": 15.6, "r²SCAN": 20.9, "PBEsol": 43.5}, "axial_b_MHz": {"HSE06": 0.5, "DD-PBE0": 0.5, "r²SCAN": 0.47, "PBEsol": 0.41}, "principal_values_in_HSE06_MHz": [18.5, 17.4, 16.7], "axis_of_b_in_HSE06": "0.84 0.34 0.43", "quadrupole_coupling_eQVzz/h_MHz": {"HSE06": -4.75, "DD-PBE0": -4.79, "r²SCAN": -4.59, "PBEsol": -4.5}, "η_in_HSE06": 0.38}, {"nucleus": "²⁷Al", "count": 1, "place_Å": "-0.02 2.83 1.11", "from_the_nearest_atom_with_the_most_spin_Å": 3.45, "neighbours": "6 O at 1.84 to 2.00 Å", "spin_on_each_atom": {"HSE06": 0.003, "DD-PBE0": 0.003, "r²SCAN": 0.003, "PBEsol": 0.005}, "spin_in_its_sphere_in_HSE06": {"s": 0.001, "p": 0.001, "d": 0.001}, "isotropic_a_MHz": {"HSE06": 13.5, "DD-PBE0": 12.4, "r²SCAN": 15.0, "PBEsol": 36.0}, "axial_b_MHz": {"HSE06": 0.69, "DD-PBE0": 0.69, "r²SCAN": 0.68, "PBEsol": 0.63}, "principal_values_in_HSE06_MHz": [14.9, 13.0, 12.6], "axis_of_b_in_HSE06": "0.41 0.70 0.59", "quadrupole_coupling_eQVzz/h_MHz": {"HSE06": -5.41, "DD-PBE0": -5.46, "r²SCAN": -5.21, "PBEsol": -5.09}, "η_in_HSE06": 0.33}, {"nucleus": "¹⁷O", "count": 1, "place_Å": "-1.13 -1.60 -0.24", "from_the_nearest_atom_with_the_most_spin_Å": 2.07, "neighbours": "3 Al at 1.83 to 1.88 Å and 1 Hf at 2.07 Å", "spin_on_each_atom": {"HSE06": 0.059, "DD-PBE0": 0.059, "r²SCAN": 0.062, "PBEsol": 0.052}, "spin_in_its_sphere_in_HSE06": {"p": 0.014}, "isotropic_a_MHz": {"HSE06": 0.79, "DD-PBE0": 0.83, "r²SCAN": -6.71, "PBEsol": -6.42}, "core's_part_of_a_in_HSE06_MHz": 2.96, "axial_b_MHz": {"HSE06": -5.89, "DD-PBE0": -5.88, "r²SCAN": -6.02, "PBEsol": -4.88}, "principal_values_in_HSE06_MHz": [-11.0, 7.21, 6.15], "axis_of_b_in_HSE06": "0.74 -0.46 0.48", "quadrupole_coupling_eQVzz/h_MHz": {"HSE06": 2.43, "DD-PBE0": 2.46, "r²SCAN": 2.4, "PBEsol": 2.26}, "η_in_HSE06": 0.38}, {"nucleus": "¹⁷O", "count": 1, "place_Å": "1.97 -0.07 -0.24", "from_the_nearest_atom_with_the_most_spin_Å": 2.09, "neighbours": "3 Al at 1.81 to 1.91 Å and 1 Hf at 2.09 Å", "spin_on_each_atom": {"HSE06": 0.06, "DD-PBE0": 0.06, "r²SCAN": 0.059, "PBEsol": 0.053}, "spin_in_its_sphere_in_HSE06": {"p": 0.012}, "isotropic_a_MHz": {"HSE06": 1.87, "DD-PBE0": 1.71, "r²SCAN": -4.1, "PBEsol": -2.63}, "core's_part_of_a_in_HSE06_MHz": 2.66, "axial_b_MHz": {"HSE06": -5.39, "DD-PBE0": -5.39, "r²SCAN": -5.23, "PBEsol": -4.47}, "principal_values_in_HSE06_MHz": [-8.91, 8.03, 6.5], "axis_of_b_in_HSE06": "0.14 0.96 -0.26", "quadrupole_coupling_eQVzz/h_MHz": {"HSE06": 2.65, "DD-PBE0": 2.68, "r²SCAN": 2.67, "PBEsol": 2.45}, "η_in_HSE06": 0.92}], "agreement_between_methods": {"about": "Each is against HSE06. The overlap is 1 − Σ|s − s′|/Σ(|s| + |s′|) over all atoms, and is 1 where their spins are the same. The counts and the mean are over the shells above that have a principal value of 5 MHz or more in HSE06, and the mean is of the changes' sizes, in the principal value whose axis lies nearest to that of HSE06's largest.", "DD-PBE0": {"overlap_of_the_atoms'_spins": 0.99, "shells_with_the_same_sign_of_a": "8 of 8", "same_strongest_shell": true, "mean_change_in_the_largest_principal_value_percent": 6}, "r²SCAN": {"overlap_of_the_atoms'_spins": 0.98, "shells_with_the_same_sign_of_a": "6 of 8", "same_strongest_shell": true, "mean_change_in_the_largest_principal_value_percent": 29}, "PBEsol": {"overlap_of_the_atoms'_spins": 0.85, "shells_with_the_same_sign_of_a": "6 of 8", "same_strongest_shell": true, "mean_change_in_the_largest_principal_value_percent": 80}}, "host_crystal": {"space_group": "R-3c", "primitive_cell_Å": ["-4.7596 0.0000 0.0000", "2.3798 -4.1219 0.0000", "-2.3798 1.3740 4.3321"], "supercell_matrix": [[-2, -3, -1], [0, 2, -1], [3, 0, -1]], "nearest_image_Å": 12.7}, "run_times": ["a rough start in PBEsol or PBEsol+U, an HSE06 relaxation, and the couplings in HSE06 and then in the three other methods, in VASP (191 atoms): 2,890 s on 16 vCPUs (Intel Xeon)."]}